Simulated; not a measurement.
{"formula": "Ba3InSe4Br", "space_group": "I4/mcm", "property": "electric field gradients and quadrupole couplings", "method": {"name": "r²SCAN+rVV10", "program": "dft", "known_error": "In our tests on 74 crystals, 83 quadrupole couplings of various elements lay typically 10% from the measured ones, and within 25% four times in five, though small ones can be far off."}, "notes": ["The gradients are for atoms at rest. Vzz is the tensor's principal value of largest size. A coupling is the size of eQVzz/h, for the isotope's tabulated quadrupole moment Q (Stone, IAEA, INDC(NDS)-0833, 2021). A site's number counts its element's sites in the structure's order.", "Spin–orbit coupling is left out, which can move the gradients at and beside In. In our tests it moved some heavy elements' by next to nothing, and Bi's in Bi₂Se₃ by over half.", "The remaining notes are on the crystal's structure and ground state.", "The gap in r²SCAN+rVV10 is typically 20 to 30% too narrow, by our tests."], "structure": {"cell": {"a": 8.663, "c": 14.992}, "sites": [["Ba", "4a", 0, 0, 0.25], ["Ba", "8h", 0.1506, 0.6506, 0], ["In", "4b", 0, 0.5, 0.25], ["Se", "16l", 0.1614, 0.6614, 0.3578], ["Br", "4c", 0, 0, 0]], "relaxed_in": "r²SCAN+rVV10", "starting_structure": "a calculated one from the Open Quantum Materials Database"}, "values": {"sites": {"Ba1": {"Vzz_1e21_V_per_m2": 3.08, "asymmetry": 0.0, "isotope": "137Ba", "quadrupole_coupling_size_MHz": 17.6, "highest_NQR_line_MHz": 8.79}, "Ba2": {"Vzz_1e21_V_per_m2": 4.34, "asymmetry": 0.25, "isotope": "137Ba", "quadrupole_coupling_size_MHz": 24.7, "highest_NQR_line_MHz": 12.5}, "In": {"Vzz_1e21_V_per_m2": -3.75, "asymmetry": 0.0, "isotope": "115In", "quadrupole_coupling_size_MHz": 70.0, "highest_NQR_line_MHz": 11.7}, "Se": {"Vzz_1e21_V_per_m2": 16.8, "asymmetry": 0.09}, "Br": {"Vzz_1e21_V_per_m2": -0.55, "asymmetry": 0.0, "Vzz_axis": "along c", "isotope": "79Br", "quadrupole_coupling_size_MHz": 4.12, "highest_NQR_line_MHz": 2.06}}}, "ground_state": {"method": "r²SCAN+rVV10", "program": "dft", "energy_above_hull_meV_per_atom": 0, "magnetic_order": "none"}, "notes_on_the_results": {"notes": ["By Löwdin's projections, Br's p orbital along the axis of Vzz holds 1.82 electrons, and the two across it 1.78 each on average. These counts move charge from anions to cations, so they compare only between sites with like neighbours, and to about 0.03 electron. In our tests an imbalance of under 0.2 electron followed the gradient poorly."]}, "run_times": {"this_property": ["r²SCAN+rVV10 single point with electric field gradients (18 atoms, 75 k-points): 33 s on 4 vCPUs (AMD EPYC).", "r²SCAN+rVV10 single point (18 atoms, 75 k-points): 44 s on 4 vCPUs (AMD EPYC).", "Together these used 5.1 vCPU-minutes."]}}